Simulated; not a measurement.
{"material": "amorphous SiO₂/largely crystalline HfO₂ with an oxide layer of 75% Ge and 25% Ca", "family": "dipole layers between amorphous silica and largely crystalline hafnia", "design": {"dopant": "Ge", "codopant": "Ca", "share": 25}, "added_cations_1e14_per_cm2": {"Ca": 1.81, "Ge": 5.44}, "method": "Learned potentials made this structure. NEP89 quenched the two films, and PET-MAD relaxed them, and then, with every mass set to 25 u, melted the middle of the stack at 5000 K, held it at 3200 K for 4.5 ps, cooled it to 1400 K in 9 ps and then to 100 K, and relaxed it. r²SCAN at 500 eV (PAW, Γ point, dipole correction) then relaxed it for up to 12 steps, towards 0.12 eV/Å. Atoms tagged 0 stayed where the potentials put them, and those tagged 2 moved as one body. The undoped stacks' and crystalline oxides' values were calculated beforehand in the DFT code, with the same PAW files. A threshold shift is the vacuum step of a blank, which is the same stack with a layer of HfO₂, less this stack's.", "check_against_measurements": "This method missed its check: for six elements, differences between mean shifts were 0.32 V off, where 0.25 was allowed and predicting no change gives 0.44. That supports a large change's direction, and not its size. The other quantities are unchecked. No measured shift was compared for Ca. No measured shift was compared for Ge.", "limits": "There is no silicon channel, gate metal or fixed charge, and the layer was put at the interface by hand. The potentials have no explicit long-range electrostatics. PET-MAD's energies favour large dipoles more than r²SCAN's do, so it probably exaggerates differences between layers. The slab's free faces can set its gap. The melt's height is fixed by an assumed volume for each oxide, which the added thickness mostly repeats.", "note": "This is one small glass. Its step scatters from glass to glass by 0.6 to 1.2 V, depending on the layer, so only the mean of many is a prediction. A state's shares are as the DFT code divides it among the atoms, and another division would give other shares.", "zero_of_the_shifts": "The blank only adds HfO₂ to HfO₂, which should shift nothing, yet its vacuum step lies 0.26 ± 0.05 V from that of the stack with no layer, for an unknown cause. So the zero of these shifts is unsure by about that much, and those from the blank were mostly more negative than the measured ones. This layer's mean shift is negative from the blank and positive from the stack with no layer, so the calculation doesn't show which way it moves a threshold.", "threshold_shift_of_all_cells_V": {"mean": -0.26, "standard_error": 0.087, "cells": 128, "mean_from_the_stack_with_no_layer": 0.005}, "r2SCAN": {"vacuum_step_hafnia_less_silica_eV": -1.273, "slab_gap_eV": 3.518, "highest_filled_state_shares": {"O": 0.95, "Si": 0.0, "Hf": 0.05, "Ge": 0.0, "Ca": 0.0}, "lowest_empty_state_shares": {"O": 0.57, "Si": 0.01, "Hf": 0.25, "Ge": 0.16, "Ca": 0.0}, "threshold_shift_V": 0.257, "largest_force_left_eV_per_angstrom": 0.116, "dopants": {"Ca": {"effective_coordination_number": 5.66, "oxygen_bond_angstrom": 2.418, "share_of_its_oxygens_on_Si": 0.38, "share_of_its_oxygens_on_Hf": 0.69}, "Ge": {"effective_coordination_number": 3.97, "oxygen_bond_angstrom": 1.758, "share_of_its_oxygens_on_Si": 0.23, "share_of_its_oxygens_on_Hf": 0.68}}, "Si_O_Si_bridges": 44, "oxygens_on_one_Si": 9, "O_O_bonds": 0}, "structure_from_the_learned_potentials": {"cell_angstrom": [10.5, 10.5, 29.0], "elements": "O Si O O O Si Si Si Si O O Si O O O O Si O O O O O O Si O Si O O O O O Si O O O O Si O O Si O O Si O Si Si O O O Si Si Si Si O Si Si O Si O O O Si Si O O O O O O O O O O Hf O O O Hf Hf Hf O O O Hf O O O O Hf Hf Hf Hf O Hf Hf O O O O O Hf Hf O O O Hf Hf Hf O O O O O O O Hf O O O O O O O Hf O O Hf Hf Hf O O Hf O O O O Hf O O O O O O Hf O O Ge O Ca O O O O O Ge O Ge O Ge Ge O Ca O Ge O O", "tags": "1001110111111100000110001101011101111010101110000101000111010000011100012222111221212111111121221122212122212222111211122112121221112211221122121111111111111111111111", "positions_angstrom": [[1.346, 3.282, 14.962], [4.524, 10.298, 5.823], [1.972, 4.996, 6.369], [3.09, 10.428, 9.676], [2.087, 2.867, 10.125], [5.503, 2.33, 11.23], [3.104, 3.962, 6.94], [8.222, 6.375, 11.527], [6.151, 7.599, 9.882], [1.036, 8.748, 10.08], [7.356, 7.731, 10.939], [1.82, 10.064, 10.641], [2.44, 2.051, 12.78], [9.237, 5.108, 12.144], [4.598, 0.019, 7.461], [3.506, 0.895, 5.16], [0.924, 6.164, 6.834], [7.426, 4.479, 6.216], [9.435, 8.549, 8.533], [5.065, 8.873, 12.895], [7.437, 0.086, 12.114], [1.912, 10.171, 6.765], [0.801, 6.593, 8.404], [9.848, 1.529, 6.168], [7.748, 6.761, 13.132], [5.253, 4.074, 13.609], [3.828, 8.836, 5.599], [8.812, 2.289, 11.682], [4.62, 3.964, 6.272], [8.401, 5.848, 15.937], [7.34, 5.213, 10.682], [10.491, 7.669, 9.415], [3.237, 8.404, 8.118], [6.742, 1.923, 10.278], [6.261, 4.698, 14.698], [2.821, 5.211, 10.9], [2.618, 2.523, 14.329], [7.57, 10.186, 7.416], [9.193, 3.468, 14.093], [2.565, 8.672, 6.643], [0.857, 0.865, 10.897], [9.697, 3.078, 6.574], [9.424, 3.536, 12.501], [4.854, 6.806, 10.492], [3.963, 6.13, 11.619], [2.15, 1.126, 6.043], [9.974, 0.565, 7.481], [9.91, 5.659, 6.451], [6.497, 2.114, 6.804], [3.202, 3.987, 9.902], [7.138, 0.727, 6.233], [7.981, 1.106, 10.948], [8.919, 4.444, 6.922], [8.658, 4.427, 8.541], [4.135, 9.626, 8.746], [7.245, 5.145, 9.079], [5.491, 9.029, 9.435], [1.456, 2.258, 11.491], [6.092, 4.233, 8.419], [2.417, 9.852, 12.096], [2.488, 2.455, 6.939], [8.942, 10.105, 8.299], [6.124, 3.7, 6.875], [1.508, 7.546, 6.16], [8.492, 1.073, 5.388], [6.792, 6.685, 8.66], [8.724, 0.278, 9.775], [9.757, 6.932, 10.7], [3.309, 4.565, 8.405], [6.03, 0.002, 5.287], [0.724, 1.404, 5.31], [4.575, 3.349, 10.432], [3.674, 2.676, 22.022], [5.424, 3.793, 22.303], [0.177, 5.203, 21.821], [5.417, 5.164, 23.772], [1.713, 6.358, 19.402], [3.631, 9.756, 19.206], [7.239, 10.019, 19.594], [7.176, 1.21, 23.413], [7.174, 10.454, 21.831], [5.65, 2.294, 16.952], [1.923, 10.414, 23.785], [7.738, 7.034, 17.531], [7.171, 7.927, 22.014], [1.578, 2.414, 17.442], [5.904, 6.491, 17.998], [1.096, 8.222, 13.867], [1.112, 7.593, 15.655], [6.017, 0.541, 16.196], [0.238, 10.074, 19.677], [10.417, 5.404, 19.69], [3.662, 5.204, 21.822], [8.935, 2.293, 18.73], [8.927, 3.792, 22.306], [8.92, 5.167, 23.773], [1.699, 3.816, 20.101], [9.094, 3.093, 17.044], [8.929, 10.414, 23.783], [5.424, 10.415, 23.786], [5.421, 9.045, 22.313], [4.857, 2.954, 18.631], [3.671, 10.452, 21.829], [4.834, 5.325, 12.683], [0.176, 2.677, 22.024], [3.667, 6.455, 23.407], [1.924, 3.794, 22.31], [10.166, 4.169, 15.659], [0.176, 10.455, 21.825], [0.17, 7.929, 22.017], [5.428, 2.357, 23.833], [1.916, 7.607, 23.836], [9.173, 3.787, 20.018], [5.423, 9.407, 20.137], [5.515, 3.909, 20.134], [3.675, 1.208, 23.413], [8.989, 6.52, 18.971], [3.148, 8.526, 15.478], [3.594, 4.419, 18.213], [1.927, 2.357, 23.84], [5.422, 7.605, 23.835], [0.562, 4.873, 17.666], [9.405, 0.235, 18.155], [7.169, 6.458, 23.402], [0.22, 0.417, 15.7], [7.167, 5.203, 21.817], [4.552, 7.758, 16.831], [8.922, 9.045, 22.309], [0.176, 1.206, 23.413], [7.328, 8.95, 17.94], [1.825, 10.217, 17.905], [3.138, 8.739, 13.451], [7.178, 2.678, 22.019], [8.917, 7.607, 23.834], [6.276, 7.438, 15.605], [2.732, 6.49, 16.649], [1.92, 9.045, 22.31], [3.669, 7.928, 22.023], [9.882, 8.396, 16.546], [7.125, 1.433, 19.064], [1.921, 5.165, 23.784], [8.925, 2.358, 23.84], [9.003, 9.234, 20.218], [0.17, 6.459, 23.407], [4.817, 0.934, 11.679], [0.498, 3.419, 12.076], [7.184, 6.194, 14.671], [4.764, 9.839, 17.296], [0.757, 6.248, 12.548], [0.337, 1.557, 19.641], [0.476, 5.902, 14.94], [5.999, 3.031, 12.622], [1.938, 9.229, 20.201], [5.543, 0.572, 14.352], [2.205, 5.475, 17.969], [7.912, 0.137, 15.816], [5.804, 10.421, 12.734], [3.774, 7.894, 18.661], [1.836, 2.389, 19.175], [1.669, 0.876, 16.561], [3.448, 1.571, 19.247], [4.639, 6.103, 19.916], [2.962, 7.03, 12.5], [9.376, 10.083, 16.492], [2.852, 1.168, 15.3], [3.975, 3.419, 14.365]]}, "structure_after_r2SCAN": {"cell_angstrom": [10.5, 10.5, 29.0], "elements": "O Si O O O Si Si Si Si O O Si O O O O Si O O O O O O Si O Si O O O O O Si O O O O Si O O Si O O Si O Si Si O O O Si Si Si Si O Si Si O Si O O O Si Si O O O O O O O O O O Hf O O O Hf Hf Hf O O O Hf O O O O Hf Hf Hf Hf O Hf Hf O O O O O Hf Hf O O O Hf Hf Hf O O O O O O O Hf O O O O O O O Hf O O Hf Hf Hf O O Hf O O O O Hf O O O O O O Hf O O Ge O Ca O O O O O Ge O Ge O Ge Ge O Ca O Ge O O", "tags": "1001110111111100000110001101011101111010101110000101000111010000011100012222111221212111111121221122212122212222111211122112121221112211221122121111111111111111111111", "positions_angstrom": [[1.586, 2.784, 14.877], [4.524, 10.298, 5.823], [1.972, 4.996, 6.369], [3.124, 10.414, 9.719], [2.078, 2.863, 10.019], [5.567, 2.241, 11.193], [3.104, 3.962, 6.94], [8.33, 6.336, 11.469], [6.19, 7.576, 9.886], [1.059, 8.727, 10.055], [7.406, 7.698, 10.933], [1.836, 10.021, 10.65], [2.693, 2.002, 12.561], [9.363, 5.025, 12.056], [4.598, 0.019, 7.461], [3.506, 0.895, 5.16], [0.924, 6.164, 6.834], [7.426, 4.479, 6.216], [9.435, 8.549, 8.533], [5.157, 8.796, 12.833], [7.602, 0.018, 12.048], [1.912, 10.171, 6.765], [0.801, 6.593, 8.404], [9.848, 1.529, 6.168], [7.978, 6.702, 13.087], [5.4, 3.972, 13.59], [3.828, 8.836, 5.599], [8.912, 2.275, 11.581], [4.62, 3.964, 6.272], [8.814, 5.562, 15.778], [7.392, 5.186, 10.676], [10.501, 7.672, 9.395], [3.237, 8.404, 8.118], [6.799, 1.841, 10.23], [6.467, 4.583, 14.641], [2.92, 5.127, 10.943], [2.898, 2.199, 14.16], [7.57, 10.186, 7.416], [9.359, 3.331, 14.024], [2.565, 8.672, 6.643], [0.896, 0.836, 10.873], [9.697, 3.078, 6.574], [9.554, 3.471, 12.433], [4.954, 6.703, 10.506], [4.056, 6.072, 11.651], [2.15, 1.126, 6.043], [9.974, 0.565, 7.481], [9.91, 5.659, 6.451], [6.497, 2.114, 6.804], [3.249, 3.938, 9.882], [7.138, 0.727, 6.233], [8.069, 1.082, 10.906], [8.919, 4.444, 6.922], [8.658, 4.427, 8.541], [4.135, 9.626, 8.746], [7.255, 5.138, 9.075], [5.48, 8.987, 9.444], [1.56, 2.214, 11.407], [6.092, 4.233, 8.419], [2.364, 9.758, 12.121], [2.488, 2.455, 6.939], [8.942, 10.105, 8.299], [6.124, 3.7, 6.875], [1.508, 7.546, 6.16], [8.492, 1.073, 5.388], [6.83, 6.678, 8.651], [8.815, 0.26, 9.759], [9.8, 6.915, 10.679], [3.309, 4.565, 8.405], [6.03, 0.002, 5.287], [0.724, 1.404, 5.31], [4.583, 3.194, 10.378], [4.451, 2.187, 21.872], [6.201, 3.303, 22.153], [0.954, 4.713, 21.671], [6.194, 4.674, 23.622], [2.459, 5.811, 19.193], [4.374, 9.325, 19.112], [7.989, 9.614, 19.501], [7.954, 0.72, 23.263], [7.952, 9.964, 21.681], [6.422, 1.739, 16.874], [2.7, 9.924, 23.635], [8.34, 6.66, 17.472], [7.948, 7.437, 21.864], [2.382, 1.928, 17.254], [6.513, 6.113, 17.87], [1.33, 7.999, 14.001], [1.617, 7.154, 15.668], [6.693, 0.002, 16.087], [0.98, 9.618, 19.508], [11.132, 4.946, 19.544], [4.439, 4.714, 21.672], [9.598, 1.866, 18.619], [9.705, 3.302, 22.156], [9.698, 4.677, 23.623], [2.462, 3.323, 19.944], [9.592, 2.746, 16.969], [9.706, 9.924, 23.633], [6.202, 9.925, 23.636], [6.199, 8.555, 22.163], [5.591, 2.471, 18.496], [4.448, 9.963, 21.679], [4.852, 5.255, 12.776], [0.954, 2.187, 21.874], [4.445, 5.965, 23.257], [2.702, 3.304, 22.16], [10.528, 3.838, 15.522], [0.953, 9.965, 21.675], [0.947, 7.439, 21.867], [6.205, 1.867, 23.682], [2.694, 7.118, 23.686], [9.932, 3.327, 19.913], [6.179, 8.932, 19.991], [6.222, 3.463, 19.977], [4.452, 0.718, 23.263], [9.668, 6.019, 18.81], [3.512, 8.191, 15.459], [4.288, 3.89, 17.996], [2.704, 1.867, 23.69], [6.199, 7.115, 23.685], [1.189, 4.372, 17.505], [10.008, -0.164, 18.058], [7.946, 5.968, 23.252], [0.781, -0.088, 15.636], [7.944, 4.713, 21.667], [5.036, 7.359, 16.68], [9.699, 8.555, 22.159], [0.953, 0.716, 23.263], [7.989, 8.609, 17.793], [2.46, 9.763, 17.78], [3.251, 8.75, 13.476], [7.955, 2.188, 21.869], [9.695, 7.117, 23.684], [6.746, 7.275, 15.524], [3.35, 5.982, 16.448], [2.697, 8.555, 22.16], [4.447, 7.438, 21.873], [10.456, 7.914, 16.661], [7.809, 1.039, 19.058], [2.698, 4.675, 23.633], [9.702, 1.868, 23.69], [9.755, 8.762, 20.064], [0.947, 5.969, 23.256], [4.955, 0.841, 11.738], [0.643, 3.34, 12.099], [7.535, 5.983, 14.596], [5.333, 9.413, 17.172], [0.909, 6.168, 12.512], [1.06, 1.101, 19.461], [0.952, 5.518, 14.83], [6.128, 3.011, 12.518], [2.667, 8.78, 20.073], [6.007, 0.343, 14.35], [2.871, 4.904, 17.733], [8.559, -0.399, 15.579], [5.999, 10.29, 12.691], [4.384, 7.471, 18.535], [2.575, 1.903, 18.999], [2.27, 0.379, 16.395], [4.185, 1.083, 19.122], [5.155, 5.619, 19.712], [3.084, 7.063, 12.445], [9.943, 9.595, 16.431], [3.192, 0.694, 14.889], [4.199, 3.172, 14.35]]}, "run_times": ["melt and quench of 2 cells with the learned potential PET-MAD, 64 runs (166 atoms): 2,285 to 4,811 s each on 4 vCPUs (AMD EPYC, Intel Xeon).", "r²SCAN relaxation, 128 runs (166 atoms): 95 to 694 s each on 16 vCPUs (AMD EPYC, Intel Xeon).", "HSE06 single point, 4 runs (166 atoms): 393 to 558 s each on 16 vCPUs (AMD EPYC)."]}